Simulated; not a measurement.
{"formula": "BaTiSi3O9", "space_group": "P-6c2", "property": "lattice thermal conductivity", "of": {"temperature_K": 300}, "method": {"name": "the phonons' Boltzmann equation with three-phonon, four-phonon and isotope scattering, and wave-like tunnelling between branches, on forces from r²SCAN", "program": "The DFT code, phono3py 4.13 and FourPhonon 1.3, with our own scripts for the force constants", "known_error": "In our test of r²SCAN near 300 K on 44 crystals that are bonded in three dimensions, it lay typically 13% above single crystals' measured values and 50% above polycrystals', and one in ten was off by a factor of 2."}, "notes": ["The conductivity is a mean over directions, for the perfect lattice as it is at 0 K, whether or not that survives to this temperature.", "The force constants were fitted to the forces in 50 randomly displaced supercells, with Born charges found by perturbation theory with r²SCAN.", "The strongest bonds set the cubic forces' share, which says little of a loosely held atom.", "The carriers' medians are weighted by the heat that each mode carries, and that of the free path needn't be the product of the other two. These medians follow whichever modes still carry the heat, so more scattering can raise them.", "Branches are counted from the lowest at each wavevector.", "The phonons' mesh has 245 wavevectors, and a listed mode's share of the heat is that of all its equivalent wavevectors together. The modes nearest Γ also stand for the longer waves that the mesh misses, so their shares, and those of the lowest frequencies, depend on the mesh.", "Tunnelling between branches is in the conductivity, and is left out of the shares of the heat and of the medians.", "The grains' walls are taken to scatter every phonon. The values by axis within one grain have the bulk crystal's tunnelling.", "An element's sites are numbered in the order in which the structure lists them.", "Wavevectors q are in the reciprocal axes of the conventional cell.", "The remaining notes are on the crystal's structure and ground state.", "In a wide-gap oxide of Ti, V, Nb, Ta, Mo or W, the gap in r²SCAN is typically 0 to 15% below the measured edge of absorption, by our tests."], "structure": {"cell": {"a": 6.653, "c": 9.797}, "sites": [["Ba", "2a", 0, 0, 0], ["Ti", "2c", "1/3", "2/3", 0], ["Si", "6k", 0.448, 0.0443, 0.25], ["O", "6k", 0.4123, 0.2722, 0.25], ["O", "12l", 0.0969, 0.4211, 0.1131]], "relaxed_in": "r²SCAN", "starting_structure": "a measured one from the Crystallography Open Database"}, "values": {"conductivity_W_per_m_K": 3.1, "conductivity_by_axis_W_per_m_K": {"a": 2.5, "b": 2.5, "c": 4.4}, "isotopically_pure_conductivity_W_per_m_K": 3.1, "conductivity_in_100_nm_grains_W_per_m_K": 2.6, "conductivity_by_axis_within_one_100_nm_grain_W_per_m_K": {"a": 1.9, "b": 1.9, "c": 3.8}, "frequency_below_which_heat_is_carried_in_100_nm_grains_cm-1": {"50%": 116, "90%": 362}, "percent_of_heat_by_the_lowest_three_branches_in_100_nm_grains": 36, "lattice_thermal_diffusivity_mm2_per_s": 1.5, "isochoric_heat_capacity_MJ_per_m3_K": 2.03, "heat_carriers": {"median_free_path_nm": 8.1, "median_speed_km_per_s": 2.7, "median_lifetime_ps": 3.3, "percent_of_heat_capacity_that_carries_half_the_heat": 2.2}, "frequency_below_which_heat_is_carried_cm-1": {"50%": 78, "90%": 337}, "percent_of_heat_by_frequency_cm-1": {"0 to 50": 34, "50 to 100": 21, "100 to 150": 12, "150 to 200": 7, "200 to 250": 5, "250 to 300": 4, "300 to 350": 8, "350 to 400": 3, "400 to 450": 2, "over 450": 4}, "percent_of_heat_by_branch": {"1": 19, "2": 21, "3": 8, "4": 1, "5": 1, "6": 2, "7 to 84": 48}, "modes_that_carry_the_most_heat": [{"branch": 2, "at": "q = (1/7, 0, 1/5)", "equivalent_wavevectors": 12, "frequency_cm-1": 41, "speed_km_per_s": 3.1, "lifetime_ps": 26, "percent_of_heat": 8.2}, {"branch": 1, "at": "q = (1/7, 0, 0)", "equivalent_wavevectors": 6, "frequency_cm-1": 31, "speed_km_per_s": 3.3, "lifetime_ps": 27, "percent_of_heat": 5.8}, {"branch": 2, "at": "q = (1/7, 0, 0)", "equivalent_wavevectors": 6, "frequency_cm-1": 33, "speed_km_per_s": 3.6, "lifetime_ps": 22, "percent_of_heat": 5.6}, {"branch": 3, "at": "q = (1/7, 0, 0)", "equivalent_wavevectors": 6, "frequency_cm-1": 58, "speed_km_per_s": 6.3, "lifetime_ps": 6.5, "percent_of_heat": 5.3}, {"branch": 1, "at": "q = (1/7, 0, 1/5)", "equivalent_wavevectors": 12, "frequency_cm-1": 41, "speed_km_per_s": 3.2, "lifetime_ps": 12, "percent_of_heat": 4.1}, {"branch": 2, "at": "q = (0, 0, 1/5)", "equivalent_wavevectors": 2, "frequency_cm-1": 27, "speed_km_per_s": 4.0, "lifetime_ps": 25, "percent_of_heat": 2.4}, {"branch": 1, "at": "q = (0, 0, 1/5)", "equivalent_wavevectors": 2, "frequency_cm-1": 27, "speed_km_per_s": 4.0, "lifetime_ps": 25, "percent_of_heat": 2.4}, {"branch": 3, "at": "q = (0, 0, 1/5)", "equivalent_wavevectors": 2, "frequency_cm-1": 48, "speed_km_per_s": 5.2, "lifetime_ps": 12, "percent_of_heat": 1.9}], "heat_capacity_weighted_anharmonic_linewidth_percent_of_frequency": 2.0, "cubic_forces_at_classical_thermal_displacements_percent_of_harmonic": 14, "four_phonon_percent_of_heat_carrying_phonons_scattering": 8, "tunnelling_percent_of_conductivity": 17}, "ground_state": {"method": "r²SCAN", "program": "dft", "energy_above_hull_meV_per_atom": 0, "magnetic_order": "none"}, "notes_on_the_results": {"notes": ["The conductivity would be 9% higher without four-phonon scattering, and unchanged in the relaxation-time approximation.", "Our own correction for the longest sound waves, which phono3py's mesh samples poorly, gives 12% of the conductivity.", "Tunnelling isn't calculated again for the mean values without four-phonon scattering, with one isotope of each element and in grains, but is held at 0.53 W/(m K).", "By the fitted force constants, the lowest optical mode at Γ is 69 cm⁻¹, moving the atoms mostly along c, with 66% of its kinetic energy on Ba and 17% on O; and the lowest mode of the waves that double the cell, at M, is 30 cm⁻¹, moving the atoms mostly along c, with 77% of its kinetic energy on Ba and 20% on O (16% on O2). Under 40 cm⁻¹ the fit can be off by tens of cm⁻¹, and can hide a weak instability.", "A separate calculation of its harmonic spectrum, by frozen waves, found no imaginary mode at its own wavevectors."]}, "run_times": {"this_property": ["Drawing of randomly displaced supercells: 3 s on 4 vCPUs (AMD EPYC).", "r²SCAN single point, 40 runs: from 11 s (112 atoms, 1 k-point) to 2.5 min (140 atoms, 6 k-points) on 4 vCPUs, summing to 30 min.", "r²SCAN single point, 8 runs: from 6 s (112 atoms, 2 k-points) to 16 s (140 atoms, 2 k-points) on 16 vCPUs (AMD EPYC), summing to 92 s.", "r²SCAN single point, 6 runs (140 atoms, 4 k-points): 3 s each on one H100 GPU, summing to 17 s.", "r²SCAN DFPT permittivity and Born charges with their ground state (28 atoms, 48 k-points, further k-points of its own for the field's response): 68 s on 4 vCPUs (Intel Xeon 6975P-C).", "phono3py and FourPhonon, phonon Boltzmann transport with three-phonon scattering and randomly sampled four-phonon processes, after a fit of force constants to given forces (28 atoms, 245 three-phonon q-points): 3.6 min on 16 vCPUs (AMD EPYC).", "Together these used 3.4 vCPU-hours and 17 s of an H100."]}}